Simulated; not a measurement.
{"formula": "RbKFe2Cl6", "space_group": "C2/c", "property": "magnetic ground state among collinear orders", "method": {"name": "r²SCAN+U+rVV10 (U = 2.5 eV on Fe)", "program": "dft", "known_error": "On oxides and halides with a U in our tests, it told rightly whether a magnet has a net moment or is an antiferromagnet in 158 of 184, missed measured ordered moments by 0.3 μB on average, and gave an order to 10 of 11 that really have none. Its competing phases and elements may have used any of our builds. Put on one zero, their energies agreed within 0.13 meV per atom in nine of ten, but about one magnetic run in fifty ended in another state."}, "notes": ["The moments are spins alone, and a site's is that within a sphere whose radius is about 0.4 of its atom's shortest bond.", "A label such as Cl1 counts that element's sites, in the structure's order.", "In our tests on five chlorides and bromides, the gap in r²SCAN with a U was up to 1.5 eV too narrow."], "caution": "Some of these results are doubtful; see the notes after them.", "structure": {"cell": {"a": 14.119, "b": 11.843, "c": 7.225, "beta": 102.02}, "sites": [["Rb", "4e", 0, 0.1667, 0.25], ["K", "4e", 0, 0.5982, 0.25], ["Fe", "8f", 0.2207, 0.097, 0.737], ["Cl", "8f", 0.1168, 0.3996, 0.1512], ["Cl", "8f", 0.1503, 0.2619, 0.6248], ["Cl", "8f", 0.1494, 0.0382, 0.0007]], "relaxed_in": "r²SCAN+U+rVV10 (U = 2.5 eV on Fe)", "starting_structure": "a calculated one from the Alexandria database"}, "values": {"magnetic_order": "antiferromagnetic", "kind_of_order_is_decided_in_this_method": true, "net_moment_μB_per_formula_unit": 0.0, "site_moments_μB": {"Fe": [3.48, -3.48], "Cl1": [0.04, -0.04], "Cl2": [0.05, -0.05]}, "list_of_orders": [{"order": "spins opposed in all of the Fe–Fe pairs at 4.28 Å, all at 5.17 Å and all at 6.27 Å", "energy_meV_per_magnetic_atom": -7.0}, {"order": "the ground state's order (spins opposed in all of the Fe–Fe pairs at 4.28 Å, all at 5.17 Å and none at 6.27 Å)", "energy_meV_per_magnetic_atom": -7.0}, {"order": "spins opposed in all of the Fe–Fe pairs at 4.28 Å, none at 5.17 Å and all at 6.27 Å", "energy_meV_per_magnetic_atom": -6.5}, {"order": "spins opposed in all of the Fe–Fe pairs at 4.28 Å, none at 5.17 Å and none at 6.27 Å", "energy_meV_per_magnetic_atom": -6.4}, {"order": "parallel spins", "energy_meV_per_magnetic_atom": 0}]}, "ground_state": {"method": "r²SCAN+U+rVV10", "program": "dft", "energy_above_hull_meV_per_atom": 88}, "notes_on_the_results": {"notes": ["By their coarse meshes of k-points, the list's energies can be several meV off.", "The crystal's relaxation moved far from the starting structure.", "Spins are opposed in all of the Fe–Fe pairs at 4.28 Å and in all at 5.17 Å. The spins form alternating (001) layers, 3.5 Å apart.", "This is the lowest state found from 16 collinear starts. The list's distances and energies, per Fe, are from rougher runs with fewer k-points, on the structure relaxed from parallel spins. With the full k-points, and relaxed only where that promised a gain, this state lies 7.0 meV per Fe below parallel spins. Relaxing this order promised next to no gain, so its structure is the one to which the parallel start relaxed. The list leaves out further states, from −3.9 up.", "The electrons with a U may settle in several states, and this is the lowest that a search found in this cell."]}}